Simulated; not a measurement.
{"step": "BH3* → BH2* + H*", "covered_by": "N(CH3)2*, 3 in the cell, or 2.7 a nm²", "face": "Mo(110)", "about": "Part of a network of reactions for the thermal atomic layer deposition of Mo on itself. The slab was cut from the crystal at rev-vdW-DF2's lattice (a = 3.149 Å), and is 6.7 Å thick, with its lowest 50% of atoms held. In rev-vdW-DF2's tests of this slab with Cl, CO and an adatom, a finer k-mesh than the energies' moved an energy of adsorption by up to 0.03 eV (1.5%), a wider cell (where the site was the same) by 0.02 eV (0.8%), and more held layers by 0.02 eV (0.9%), where the percentages are of those energies' mean size. ", "method": "Plane-wave PAW DFT in our DFT code. rev-vdW-DF2 made the structures and vibrations, from starts that learned potentials proposed, and r²SCAN+rVV10, optB88-vdW and RPBE are single points on those structures. optB88-vdW is close kin to rev-vdW-DF2, so their agreement shows little. RPBE has no dispersion, so it binds large fragments too weakly, to the slab and to each other. A star marks what is adsorbed. Energies are electronic, with no zero-point energy unless they say so. PET-MAD ran with D3 dispersion. The slab is Mo64, with its lowest 32 atoms held, in a cell of 1.12 nm² by 22.5 Å, with a dipole correction. Its k-mesh is 2×2 shifted for structures and 3×3 for energies, which are extrapolated from a Gaussian smearing of 0.2 eV. Each energy had a search for lower electronic states. rev-vdW-DF2's also tested for a magnet, and the other methods have spin only where it found one. In a bond or a structure the slab's atoms are marked (s) and the layer's (l), and z is from the slab's highest atom under the layer alone. Atoms count as bonded within 1.22 times the sum of their covalent radii plus 0.1 Å, and hollows of different stacking aren't told apart. Wavenumbers are with the slab held still, so by the reduced mass the stretch of a bond to one of its atoms is too low, by up to about half where that atom is much the lighter. The layer is held still too, so the stretch of a heavy atom's bond to one of its light atoms can be several times too low. The layer's copies are spectators, and whatever the equation names is added to them. Every structure has that same count, which stay whole on the slab but are arranged anew, and its energy is taken against the layer alone, as its own search arranged it, which needn't be the lowest way. What is added can squeeze the spectators into the rest of a small cell, which can cost more than on a wide face at this coverage. Only a metal atom that is added, bare or in a complex, may bond to spectators, and not if one of its ligands is their like. Any other bond to one counts as another species, and so as another step. Whether such a layer would form, or last at a process's temperature, isn't tested here. Each reactant and product is at its lowest found, in a cell of its own with the whole layer.", "the_layer_alone_in_rev-vdW-DF2": {"copies_by_their_bonds": {"N to 2 Mo": 3}}, "search": "The learned potential PET-MAD began 18 scans and 40 guesses with the bonds half made, tried tops in 64 further arrangements of the spectators, and refined the lowest. DFT tried 3 of its lowest paths, and a lower one may exist. Moves between sites, of the spectators too, are taken to be faster than the step.", "known_errors": ["Against 15 barriers of small molecules on Ru, Rh, Ir and NiAl, derived from measurements (three are those of functionals that match molecular beams, one of them RPBE), the mean absolute error was 0.41 eV (46% of the mean size) in rev-vdW-DF2, 0.50 (55%) in r²SCAN+rVV10, 0.35 (39%) in optB88-vdW and 0.16 (18%) in RPBE. On average rev-vdW-DF2 put the 7 from the gas 0.56 eV (77%) too low, the 5 splittings on the surface 0.29 eV (31%) too low and the 3 recombinations 0.28 eV (22%) too high. In rev-vdW-DF2, 29 differences between them of over 0.2 eV (0.87 on average) were 58% off, and 86% had the right sign. So rev-vdW-DF2 missed our pass mark (0.2 eV and 25%, with differences under 50% off and 85% right in sign). RPBE met it. Trends between faces are barely tested. No measured case had a halogen, a precursor or a large ligand, or was on Mo or a silicide.", "That check is of clean faces. Among spectators only two values were checked, water's binding among O on Ru and CO's barrier to burning among O on Rh (with 0.44 of a layer, against the measured 0.5), and the mean absolute error was 0.18 eV (20% of the mean size) in rev-vdW-DF2, 0.33 (37%) in r²SCAN+rVV10, 0.18 (21%) in optB88-vdW and 0.27 (30%) in RPBE. These are too few for a pass.", "A lower arrangement may exist. A fragment that is no step's reactant has seldom had such a start.", "Of 161 random states and tops on covered faces, a search twice as long from another seed found one lower by over 0.1 eV for 29 (18%), by 1.12 eV at most, and only a higher one for 25. It found one for 1 of the 2 that had none.", "In 14 random cases with no spin in the narrower cells, VASP's r²SCAN+rVV10 gave the saddles' heights over their two ends within 0.008 eV of this program's on average (1.0% of their mean size), and 0.04 eV at worst."], "outcome": "The top is a saddle that was converged on DFT's forces, with a negative curvature along its mode. DFT relaxations from its two sides gave the structures before and after it. Those could stop at 0.05 eV/Å, so either may be a shelf and no true minimum.", "top_above_the_reactants_eV": {"covered": {"rev-vdW-DF2": 0.29, "r²SCAN+rVV10": 0.28, "optB88-vdW": 0.32, "RPBE": 0.26, "range": "0.06 eV, 21% of their mean size (0.04 eV without RPBE)"}, "clean": {"rev-vdW-DF2": 0.4, "r²SCAN+rVV10": 0.36, "optB88-vdW": 0.42, "RPBE": 0.35}}, "top_above_the_free_molecule_eV": {"covered": {"rev-vdW-DF2": -2.73, "r²SCAN+rVV10": -2.98, "optB88-vdW": -2.55, "RPBE": -2.17, "range": "0.81 eV, 31% of their mean size (0.43 eV without RPBE)", "signs": "agree"}, "clean": {"rev-vdW-DF2": -2.57, "r²SCAN+rVV10": -2.82, "optB88-vdW": -2.39, "RPBE": -2.09}}, "top_above_the_products_eV": {"covered": {"rev-vdW-DF2": 0.56, "r²SCAN+rVV10": 0.63, "optB88-vdW": 0.55, "RPBE": 0.53, "range": "0.10 eV, 18% of their mean size (0.08 eV without RPBE)"}, "clean": {"rev-vdW-DF2": 0.59, "r²SCAN+rVV10": 0.65, "optB88-vdW": 0.59, "RPBE": 0.55}}, "reaction_energy_eV": {"covered": {"rev-vdW-DF2": -0.27, "r²SCAN+rVV10": -0.35, "optB88-vdW": -0.24, "RPBE": -0.27, "range": "0.11 eV, 39% of their mean size (0.11 eV without RPBE)", "signs": "agree"}, "clean": {"rev-vdW-DF2": -0.2, "r²SCAN+rVV10": -0.29, "optB88-vdW": -0.17, "RPBE": -0.19}}, "rise_of_the_top_from_the_clean_face_eV": {"rev-vdW-DF2": -0.15, "r²SCAN+rVV10": -0.16, "optB88-vdW": -0.16, "RPBE": -0.08, "range": "0.08 eV, 58% of their mean size (0.01 eV without RPBE)", "signs": "agree"}, "rates": {"about": "By transition-state theory, at kT/h over the highest in free energy of the top and the two sides, with no tunnelling, diffusion or count of equivalent paths. Where two fragments meet, a constant is per site, and is to be multiplied by both coverages. The adsorbate's atoms vibrate harmonically on a rigid slab, with imaginary modes and those under 50 cm⁻¹ raised to that, which understates the entropy of what is loosely bound. They leave out the layer's own vibrations and the entropy of its arrangements.", "°C": [200, 300, 400], "forward": {"rev-vdW-DF2_zero_point_change_to_the_top_eV": -0.09, "rev-vdW-DF2_prefactor_over_the_top_at_300_°C_per_s": "1.9e+13", "log10_rate_constant_per_s": {"rev-vdW-DF2": [11.0, 11.4, 11.8], "r²SCAN+rVV10": [11.2, 11.6, 11.9], "optB88-vdW": [10.7, 11.3, 11.6], "RPBE": [11.3, 11.7, 12.0], "range": [0.6, 0.4, 0.4], "range_without_RPBE": [0.5, 0.3, 0.3]}}, "backward": {"rev-vdW-DF2_zero_point_change_to_the_top_eV": 0.0, "rev-vdW-DF2_prefactor_over_the_top_at_300_°C_per_s": "7.9e+12", "log10_rate_constant_per_s": {"rev-vdW-DF2": [6.9, 8.0, 8.7], "r²SCAN+rVV10": [6.2, 7.4, 8.2], "optB88-vdW": [6.9, 8.0, 8.8], "RPBE": [7.2, 8.2, 8.9], "range": [1.0, 0.8, 0.7], "range_without_RPBE": [0.7, 0.6, 0.6]}}, "from_the_gas": {"about": "Of an ideal gas that is trapped at every collision, and then either leaves or takes this step, on 15 sites a nm². It assumes a free way to where the path begins, which may be a ready hole in the layer, so the real chance may be orders of magnitude lower.", "collisions_per_site_and_s_at_10_Pa": [22000.0, 20000.0, 18000.0], "log10_chance_per_collision_if_the_way_in_is_free": {"rev-vdW-DF2": [0.0, 0.0, 0.0], "r²SCAN+rVV10": [0.0, 0.0, 0.0], "optB88-vdW": [0.0, 0.0, 0.0], "RPBE": [0.0, 0.0, 0.0], "range": [0.0, 0.0, 0.0], "range_without_RPBE": [0.0, 0.0, 0.0]}}}, "in_rev-vdW-DF2": {"apart": {"BH3*": "B to 3 Mo; H to 1 Mo (×3)", "BH2*": "B to 4 Mo; H to 1 Mo (×2)", "H*": "H to 3 Mo"}, "along_the_path": {"before": {"eV_against_the_top_on_the_structures_mesh": -0.07, "parting_B1–H2_Å": 1.39, "bonded": "B to 3 Mo; H to 1 Mo (×2)"}, "top": {"eV_against_the_top_on_the_structures_mesh": 0.0, "parting_B1–H2_Å": 1.79, "bonded": "B to 3 Mo; H to 2 Mo; H to 1 Mo"}, "after": {"eV_against_the_top_on_the_structures_mesh": -0.28, "parting_B1–H2_Å": 2.57, "bonded": "B to 4 Mo; H to 3 Mo; H to 1 Mo"}}, "at_the_top": {"bonds_to_the_slab_Å": {"B1–Mo(s)": [2.26, 2.32, 2.55], "H2–Mo(s)": [1.9, 2.01], "H4–Mo(s)": [1.89]}, "own_bonds_Å": {"B1–H3": 1.21, "B1–H4": 1.31}, "bader_charge_e": -0.93, "bader_charges_e": {"B1": 0.54, "H2": -0.37, "H3": -0.57, "H4": -0.52}, "work_function_eV": {"the_layer_alone": 3.48, "with_it": 3.54}, "wavenumbers_cm-1": "628i 201 329 376 478 641 727 972 1324 1411 1755 2452", "to_the_nearest_spectators_Å": ["H4–H(l) 3.02", "B1–C(l) 3.39", "H2–H(l) 3.41"], "structure_Å": "B1 0.00 0.00 1.57; H2 -0.40 1.72 1.31; H3 0.32 0.18 2.72; H4 -1.15 -0.61 1.69; Mo(s) -0.97 -1.17 -0.10; Mo(s) 0.85 1.39 -0.08; Mo(s) 1.70 -1.17 0.06; Mo(s) -1.86 1.47 -0.05; H(l) -3.00 -2.50 3.15; C(l) 1.13 -3.01 2.63; H(l) -3.14 3.58 2.10"}}, "doubts": ["The barrier to getting through the layer from the gas has no estimate here, and may be what limits this step."], "run_times": ["a search for a fragment's layers with the learned potential PET-MAD (136 atoms): 2,316 s on 16 vCPUs (AMD EPYC).", "anneals by molecular dynamics, and relaxations with a learned potential, and not DFT (91 atoms): 99 s on one shared H100.", "relaxations with a learned potential, and not DFT (91 atoms): 2 s on one shared H100.", "rev-vdW-DF2 relaxation of a slab in our DFT code, 5 runs (91 atoms): 76 to 115 s each on 16 vCPUs (AMD EPYC, Intel Xeon).", "rev-vdW-DF2 single point on a slab in our DFT code, with a search for lower electronic states, 4 runs (91 to 95 atoms): 29 to 574 s each on 16 vCPUs (AMD EPYC, Intel Xeon).", "a search for a fragment's poses with the learned potential PET-MAD (68 atoms): 85 s on 16 vCPUs (AMD EPYC).", "a search for a step's saddles with the learned potential PET-MAD, 2 runs (68 to 95 atoms): 258 to 472 s each on 16 vCPUs (AMD EPYC, Intel Xeon).", "a search for a fragment's poses among spectators with the learned potential PET-MAD (95 atoms): 233 s on 16 vCPUs (Intel Xeon).", "rev-vdW-DF2 search for a saddle and its ends in our DFT code, with the learned potential PET-MAD choosing the steps (95 atoms): 1,248 s on 16 vCPUs (Intel Xeon).", "r²SCAN+rVV10 single point on a slab in our DFT code, with a search for lower electronic states, 2 runs (91 to 95 atoms): 331 to 415 s each on 16 vCPUs (Intel Xeon).", "optB88-vdW single point on a slab in our DFT code, with a search for lower electronic states, 2 runs (91 to 95 atoms): 137 to 150 s each on 16 vCPUs (Intel Xeon).", "RPBE single point on a slab in our DFT code, with a search for lower electronic states, 2 runs (91 to 95 atoms): 36 to 55 s each on 16 vCPUs (AMD EPYC).", "rev-vdW-DF2 force constants of an adsorbate by finite differences in our DFT code (95 atoms): 336 s on 16 vCPUs (AMD EPYC)."]}